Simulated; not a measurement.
{"formula": "LaMo2F11", "space_group": "Ibam", "property": "magnetic ground state among collinear orders", "method": {"name": "r²SCAN+U (U = 2.7 eV on Mo)", "program": "dft", "known_error": "On oxides and halides with a U in our tests, it told rightly whether a magnet has a net moment or is an antiferromagnet in 158 of 184, missed measured ordered moments by 0.3 μB on average, and gave an order to 10 of 11 that really have none. Its competing phases and elements may have used any of our builds. Put on one zero, their energies agreed within 0.13 meV per atom in nine of ten, but about one magnetic run in fifty ended in another state."}, "notes": ["The moments are spins alone, and a site's is that within a sphere whose radius is about 0.4 of its atom's shortest bond. That holds only a third to three quarters of a 4d or 5d ion's spin.", "A label such as F3 counts that element's sites, in the structure's order.", "The gap in r²SCAN+U may be too narrow, but a U on Mo or W can also open a gap in a crystal that is really a metal."], "caution": "Some of these results are doubtful; see the notes after them.", "structure": {"cell": {"a": 7.6, "b": 9.888, "c": 11.204}, "sites": [["La", "4a", 0, 0, 0.25], ["Mo", "8j", 0.1353, 0.3205, 0], ["F", "4d", 0.5, 0, 0], ["F", "8j", 0.1348, 0.7179, 0], ["F", "16k", 0.0953, 0.1922, 0.1345], ["F", "16k", 0.2416, 0.0725, 0.3752]], "relaxed_in": "r²SCAN+U (U = 2.7 eV on Mo)", "starting_structure": "a calculated one from the Alexandria database"}, "values": {"magnetic_order": "antiferromagnetic", "kind_of_order_is_decided_in_this_method": true, "net_moment_μB_per_formula_unit": 0.0, "site_moments_μB": {"Mo": [1.14, -1.14], "F3": [0.03, -0.03]}, "list_of_orders": [{"order": "the ground state's order (spins opposed in all of the Mo–Mo pairs at 4.05 Å, all at 4.10 Å and none at 5.97 Å)", "energy_meV_per_magnetic_atom": -11.5}, {"order": "spins opposed in all of the Mo–Mo pairs at 4.05 Å, all at 4.10 Å and all at 5.97 Å", "energy_meV_per_magnetic_atom": -11.3}, {"order": "spins opposed in none of the Mo–Mo pairs at 4.05 Å, all at 4.10 Å and all at 5.97 Å", "energy_meV_per_magnetic_atom": -8.0}, {"order": "spins opposed in none of the Mo–Mo pairs at 4.05 Å, all at 4.10 Å and none at 5.97 Å", "energy_meV_per_magnetic_atom": -7.9}, {"order": "parallel spins", "energy_meV_per_magnetic_atom": 0}]}, "ground_state": {"method": "r²SCAN+U", "program": "dft", "energy_above_hull_meV_per_atom": 8}, "notes_on_the_results": {"notes": ["By their coarse meshes of k-points, the list's energies can be several meV off.", "Spins are opposed in all of the Mo–Mo pairs at 4.05 Å and in all at 4.10 Å. The spins form alternating (010) layers, 1.4 to 3.6 Å apart. The pairs that F bridges at over 140° are Mo–F–Mo at 4.05 Å (160°) and 4.10 Å (180°), all opposed.", "This is the lowest state found from ten collinear starts. The list's distances and energies, per Mo, are from rougher runs with fewer k-points, on the structure relaxed from parallel spins. With the full k-points, and relaxed only where that promised a gain, this state lies 11.5 meV per Mo below parallel spins. Relaxing this order promised next to no gain, so its structure is the one to which the parallel start relaxed. The list leaves out further states, from −6.1 up.", "The electrons with a U may settle in several states, and this is the lowest that a search found in this cell."]}}